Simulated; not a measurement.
{"formula": "Ca4AuIn", "space_group": "P2_1/m", "property": "orbital make-up of the electronic states", "method": {"name": "r²SCAN, with Löwdin's projections of the states", "program": "our DFT code", "known_error": "In our tests on 61 crystals, our DFT code and VASP agreed within 0.05 eV on a centre and 1 point on a share nine times in ten, but another choice of orbitals often changes a share by 10 to 60% of itself, and typically moves a centre by 0.1 eV, or by 0.3 for an early metal's d and 0.7 for a metal's p."}, "notes": ["Our DFT code projects the states on free atoms' orbitals, made orthogonal by Löwdin's method, and our own script averages over energy, so counts and shares are approximate.", "A shell's centre is the mean energy of the middle 80% of its filled states, over all its element's atoms, and its marks are the means around their 10% and 90% points. Its count includes its share of the bonds, so a formally empty shell has one too.", "Energies are from the Fermi level, and states are counted down to −12 eV, or −17 for In 5s and In 5p. A shell may have gaps between its marks, so its centre is a mean and needn't be a level. Weight in a distant band can pull a mark far out, and the centre too.", "Densities of states are of both spins, and are converged to about 5%, except beside narrow peaks and in dips. Those at the Fermi level are averaged over about 0.1 eV, so beside a steep edge they take in its tail.", "The rest of the states lies in shells that aren't named, such as most elements' outer s, or in no orbital, as between the atoms. Most metals' empty p shells aren't projected on, so their neighbours' counts and shares take in part of that weight.", "The empty d shell of Ca is projected on for the shares, and not for the counts.", "The d shell of Ca is wide enough to take in part of the neighbours' states, so its weight at the Fermi level can be too high.", "These states are calculated without spin–orbit coupling, which would split Au 5d and In 5p."], "values": {"filled_shells": {"Au 5d": {"electrons_per_atom": 9.9, "centre_eV": -4.8, "lower_mark_eV": -5.0, "upper_mark_eV": -4.5}, "In 5s": {"electrons_per_atom": 1.7, "centre_eV": -5.1, "lower_mark_eV": -5.9, "upper_mark_eV": -2.6}, "In 5p": {"electrons_per_atom": 3.6, "centre_eV": -1.05, "lower_mark_eV": -2.2, "upper_mark_eV": -0.2}}, "states_at_the_fermi_level_per_eV_per_atom": 0.67, "mean_states_per_eV_per_atom_in_ranges_from_the_fermi_level": {"−1.5 to 0 eV": 0.6, "−0.3 to 0 eV": 0.85, "0 to 0.3 eV": 0.59, "0 to 1.5 eV": 0.74}, "shares_at_the_fermi_level_percent": {"Ca 3d": 50, "In 5p": 26, "Au 5d": 1, "In 5s": 1, "the rest": 23}, "states_at_the_fermi_level_per_eV_per_atom_of_its_element": {"Ca 3d": 0.5, "Au 5d": 0.031, "In 5s": 0.022, "In 5p": 1.03}}, "structure": {"cell": {"a": 5.743, "b": 7.475, "c": 8.8, "beta": 100.99}, "sites": [["Ca", "2e", 0.1437, 0.25, 0.0632], ["Ca", "2e", 0.7819, 0.25, 0.6283], ["Ca", "4f", 0.3249, 0.5148, 0.744], ["Au", "2e", 0.6255, 0.25, 0.9567], ["In", "2e", 0.2268, 0.25, 0.4269]], "relaxed_in": "r²SCAN", "starting_structure": "a calculated one from the Alexandria database"}, "ground_state": {"method": "r²SCAN", "program": "our DFT code", "energy_above_hull_meV_per_atom": 68, "magnetic_order": "none"}, "notes_on_the_results": {"notes": ["Within 1.5 eV of the Fermi level the density of states, per eV and atom and averaged over about 0.1 eV, is highest (1.07) at +1.40 eV. Within 1.5 eV of the Fermi level it is lowest (0.44) at −1.15 eV."]}, "run_times": {"this_property": ["Our DFT code, r²SCAN single point with density of states, 2 runs (12 atoms, 140 k-points, 864-point k-mesh for the density of states): 41 to 47 s each on 16 vCPUs (AMD EPYC).", "Of these, the runs added for the analysis of the shells (methods run: r²SCAN) used 13 vCPU-minutes.", "Of these, the runs added for the analysis of the Fermi level (methods run: r²SCAN) used 11 vCPU-minutes.", "A calculation may also rest on runs that weren't added for it."]}}